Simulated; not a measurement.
{"formula": "C22H24Cl4Cu2N6S2", "space_group": "P-1", "property": "band gap", "method": {"name": "HSE06, without phonons or spin–orbit coupling", "program": "dft", "known_error": "In our tests on 44 magnetic insulators of 3d metals, HSE06 missed the measured gap, mostly an edge of absorption, by 0.7 eV on average, and was usually too wide."}, "notes": ["Excitations within a partly filled d shell can absorb light far below this gap.", "Coordinates of k are in the reciprocal axes of the conventional cell.", "The remaining notes are on the crystal's structure and ground state.", "r²SCAN binds monovalent Cu in halides too weakly against divalent Cu and the metal, by 0.3 to 0.5 eV for each Cu atom in our tests against measurement. So it makes the real CuCl, CuBr and CuI unstable, and halides with less Cu too stable.", "r²SCAN+rVV10 can choose the wrong magnetic order, or give one to a crystal that really has none."], "structure": {"cell": {"a": 7.639, "b": 7.867, "c": 11.87, "alpha": 85.9, "beta": 76.42, "gamma": 71.8}, "sites": [["N", "2i", 0.1183, 0.5, 0.2847], ["N", "2i", 0.2567, 0.8927, 0.5781], ["N", "2i", 0.3149, 0.5517, 0.0606], ["H", "2i", 0.0269, 0.293, 0.2495], ["H", "2i", 0.1317, 0.1042, 0.4137], ["H", "2i", 0.1445, 0.8271, 0.413], ["H", "2i", 0.2815, 0.2245, 0.5433], ["H", "2i", 0.2847, 0.943, 0.0359], ["H", "2i", 0.2736, 0.9301, 0.8353], ["H", "2i", 0.3197, 0.5272, 0.5021], ["H", "2i", 0.338, 0.6967, 0.8075], ["H", "2i", 0.304, 0.3062, 1.017], ["H", "2i", 0.3676, 0.7446, 0.3221], ["H", "2i", 0.444, 0.8843, 0.1302], ["H", "2i", 0.5097, 0.814, 0.7614], ["Cu", "2i", 0.0342, 0.6334, 0.1467], ["C", "2i", 0.0947, 0.3377, 0.3072], ["C", "2i", 0.153, 0.234, 0.3983], ["C", "2i", 0.1992, 0.5659, 0.3526], ["C", "2i", 0.2366, 0.3008, 0.47], ["C", "2i", 0.2193, 0.7507, 0.3334], ["C", "2i", 0.2594, 0.4684, 0.4468], ["C", "2i", 0.3046, 0.8618, 0.6646], ["C", "2i", 0.3352, 0.8468, 0.1015], ["C", "2i", 0.3608, 0.823, 0.7738], ["C", "2i", 0.3935, 0.3916, 0.0101], ["C", "2i", 0.4189, 0.6627, 0.051], ["S", "2i", 0.1269, 0.8822, 0.2174], ["Cl", "2i", 0.0261, 0.2362, 0.0226], ["Cl", "2i", 0.2723, 0.3409, 0.7675]], "relaxed_in": "r²SCAN+rVV10", "starting_structure": "a measured one from the Crystallography Open Database"}, "values": {"band_gap_eV": 3.28, "gap_type": "direct", "valence_top_at": "zone-boundary point k = (0, 0, 0.5)", "conduction_bottom_at": "zone-boundary point k = (0, 0, 0.5)", "least_direct_gap_eV": 3.28, "sizes_of_the_largest_moments_within_atomic_spheres_μB": {"Cu": 0.68}}, "ground_state": {"method": "r²SCAN+rVV10", "program": "dft", "energy_above_hull_meV_per_atom": 264, "band_gap_eV": 1.4, "magnetic_order": "antiferromagnetic"}, "run_times": {"this_property": ["HSE06 single point with band energies (60 atoms, 12 k-points, bands at 6 k-points, spin-polarised): 2.5 min on 32 vCPUs (Intel Xeon)."]}}